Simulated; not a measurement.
{"formula": "Sr4GaGe3", "space_group": "Pmm2", "property": "Bader charges", "method": {"name": "r²SCAN, with Bader's analysis of the density", "program": "our DFT code", "known_error": "In our tests on over 100 crystals, our DFT code's and VASP's mean charges of an element differed by 0.01 e in the median, and by about 0.3 e at most, in perchlorates, where our DFT code's match a calculation with all the electrons."}, "notes": ["Sites are numbered by element in the order of the structure's list, and are given only where an element's atoms differ by 0.05 e or more.", "A Bader charge is not an oxidation state: in a salt it's usually smaller, and in an alloy it also counts how the atoms share the space.", "Our own script averages the atoms' charges, and gives any maximum of the density on a bond between two like atoms of a non-metal or metalloid to those atoms.", "Electrons between the atoms, as in an electride, count as an atom's unless the density has a maximum there."], "structure": {"cell": {"a": 4.242, "b": 4.796, "c": 11.537}, "sites": [["Sr", "1a", 0, 0, 0], ["Sr", "1b", 0, 0.5, 0.4952], ["Sr", "1c", 0.5, 0, 0.2712], ["Sr", "1d", 0.5, 0.5, 0.7727], ["Ga", "1a", 0, 0, 0.7001], ["Ge", "1b", 0, 0.5, 0.2037], ["Ge", "1c", 0.5, 0, 0.5648], ["Ge", "1d", 0.5, 0.5, 0.0668]], "relaxed_in": "r²SCAN", "starting_structure": "a calculated one from the Alexandria database"}, "values": {"mean_charges_e": {"Sr": 1.31, "Ga": -1.11, "Ge": -1.38}, "charges_of_unlike_sites_e": {"Ge1": -1.29, "Ge2": -1.58, "Ge3": -1.28}, "mean_basin_volumes_Å3": {"Sr": 21.9, "Ga": 35.9, "Ge": 37.1}}, "ground_state": {"method": "r²SCAN", "program": "our DFT code", "energy_above_hull_meV_per_atom": 9, "magnetic_order": "none"}, "run_times": {"this_property": ["Our DFT code, r²SCAN single point with Bader charges (8 atoms, 378 k-points): 42 s on 4 vCPUs (AMD EPYC)."]}}